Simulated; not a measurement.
{"formula": "Zr2MoGa", "space_group": "P4/mmm", "property": "optical response and colour of a metal", "method": {"name": "r²SCAN", "program": "dft", "known_error": "In our tests on 21 metals, its reflectance near 633 nm missed the measured one by 4 percentage points in the median, but by 19 to 28 in copper, TiN and AuAl₂, and in an earlier test by 38 in VN."}, "notes": ["The spectrum is that of independent particles, without local fields or spin–orbit coupling. The free electrons' damping isn't calculated, but taken as 0.1 eV. The transitions between bands are smeared by 0.1 eV, and their lifetimes, which would smooth peaks and dips, are left out.", "A reflectance is a flat surface's at normal incidence, and the colour is that of its mirror reflection in daylight. They and ε are means over polarisations. The film is free-standing and has that mean ε, and the sunlight is AM1.5G. The sphere is far smaller than the wavelength, and a value for a range is a mean over photon energy. The dip is the lowest clear local minimum from 390 to 750 nm, and its place is only rough.", "The lowest plasmon is taken as the first energy at which ε₁ rises through zero with an ε₂ under 2, or under 5 if that zero is sharp. The strongest peak of energy loss can lie far higher. Over 8 eV ε₁ often grazes zero, so the plasmon can be many eV wide, and another zero could have counted. Its energy hasn't been tested against measurement."], "values": {"unscreened_plasma_energy_of_free_electrons_eV": 4.14, "least_unscreened_plasma_energy_over_polarisations_eV": 3.31, "polarisation_of_plasmon_and_onset": "across c", "lowest_plasmon_eV": 18.05, "interband_onset_eV": null, "reflectance_percent": {"450 nm": 55, "550 nm": 54, "633 nm": 55, "650 nm": 54}, "permittivity_at_633_nm": {"ε1": 10, "ε2": 27}, "dip_in_reflectance": {"wavelength_nm": 500, "reflectance_percent": 51}, "interband_ε2": {"0.5 eV": 57, "0.75 eV": 38, "1 eV": 24, "1.25 eV": 21, "1.5 eV": 22, "2 eV": 27, "3 eV": 24, "5 eV": 10}, "colour_CIELAB": {"L*": 78, "a*": 2, "b*": 0, "C*": 2}, "sunlight_absorbed_by_an_opaque_piece_percent": 44, "daylight_through_a_10_nm_film_percent": 17, "width_of_hyperbolic_range_eV": 0.0, "absorption_of_a_small_sphere_in_water_um2_per_um3": {"400 to 700 nm": 9.2, "700 to 1350 nm": 4.7}, "mean_interband_ε2_from_800_to_2500_nm": 30}, "structure": {"cell": {"a": 3.44, "c": 6.343}, "sites": [["Zr", "2g", 0, 0, 0.2426], ["Mo", "1c", 0.5, 0.5, 0], ["Ga", "1d", 0.5, 0.5, 0.5]], "relaxed_in": "r²SCAN", "starting_structure": "a calculated one from the Alexandria database"}, "ground_state": {"method": "r²SCAN", "program": "dft", "energy_above_hull_meV_per_atom": 68, "magnetic_order": "none"}, "notes_on_the_results": {"notes": ["The free electrons' plasma energy is 4.14 eV (4.5 across c and 3.3 along c). The plasmon is given for light polarised across c, where the crystal conducts best. That polarisation's ε₁ first rises through zero at 1.10 eV, but with an ε₂ of 24 that is too damped to count as a plasmon. The lowest zero that is sharp, or has little loss, is the plasmon at 18.05 eV.", "Up to 8 eV, the mean ε₂ of the transitions between bands has a local peak of 28 at 2.0 eV. For light polarised across c, the ε₂ of the transitions between bands is already over 1 at 0.3 eV, the lowest energy that is looked at, so no onset is given. A clear window, in which it stays under 1 just above the plasmon, is looked for only where the plasmon lies under 5 eV.", "At 633 nm, depending on the polarisation, it reflects 53% across c and 57% along c, a contrast of 3 points by the unrounded values.", "The absorption of a small sphere of it in water has no strong, clear peak between 0.5 and 5 eV, but rises to 51 μm² per μm³ by 5 eV. The sphere's plasmon needs ε₁ near −3.5 and a small ε₂.", "From 2.98 eV to 3.42 eV, ε₁ is negative for one polarisation and positive for another, and that is the widest of several such stretches. But to count as hyperbolic it has to be larger in size than ε₂ in both, and no such range is 0.05 eV wide. Within that stretch it comes nearest at 3.20 eV, where ε is −3.2 + 21i across c and 5.7 + 27i along c."]}, "run_times": {"this_property": ["r²SCAN single point with independent-particle optics (4 atoms, 810 k-points, 405-point k-mesh for the optics, 64 bands, k·p interpolation between the k-points): 32 s on 4 vCPUs (AMD EPYC)."]}}